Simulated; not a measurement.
{"formula": "Sn2(SO4)3", "space_group": "R-3", "property": "band gap", "method": {"name": "HSE06, without phonons or spin–orbit coupling, but for the values that name the coupling", "program": "dft", "known_error": "In our tests on crystals other than halides to which it gave 4 to 6 eV, HSE06 missed 14 measured band gaps by 0.4 eV on average, nearly always too narrow, and 28 edges of absorption by as much, either way."}, "notes": ["The change that spin–orbit coupling makes to the gap is from HSE06 made self-consistent with it.", "Coordinates of k are in the reciprocal axes of the conventional cell."], "caution": "The crystal's structure or ground state is in some doubt; see the notes after the results.", "structure": {"cell": {"a": 8.391, "c": 25.194}, "sites": [["Sn", "6c", 0, 0, 0.1318], ["Sn", "6c", 0, 0, 0.3382], ["S", "18f", 0.0088, 0.3158, 0.2582], ["O", "18f", 0.0267, 0.2656, 0.2049], ["O", "18f", 0.072, 0.8417, 0.0713], ["O", "18f", 0.0838, 0.8529, 0.7065], ["O", "18f", 0.0906, 0.8637, 0.3855]], "relaxed_in": "r²SCAN", "starting_structure": "a calculated one from the Alexandria database"}, "values": {"band_gap_eV": 4.65, "gap_type": "direct", "valence_top_at": "zone-boundary point k = (0, 0, 1.5)", "conduction_bottom_at": "zone-boundary point k = (0, 0, 1.5)", "least_direct_gap_eV": 4.65, "band_gap_with_spin_orbit_eV": 4.65, "least_direct_gap_with_spin_orbit_eV": 4.65}, "ground_state": {"method": "r²SCAN", "program": "dft", "energy_above_hull_meV_per_atom": 17, "band_gap_eV": 3.77, "band_gap_with_spin_orbit_eV": 3.77, "magnetic_order": "none"}, "notes_on_the_results": {"notes": ["The remaining notes are on the crystal's structure and ground state.", "Learned potentials relaxed some other structures of this formula and put them higher, and DFT didn't calculate them, so one may still be lower."]}, "run_times": {"this_property": ["HSE06 single point with band energies, 2 runs (34 atoms): 17 s (2×2×2 k-mesh, bands at 1 k-point) and 41 s (16 k-points, bands at 3 k-points) on 16 vCPUs (AMD EPYC).", "HSE06+SOC single point with band energies (34 atoms, 2×2×2 k-mesh, bands at 1 k-point): 66 s on 32 vCPUs (AMD EPYC).", "Together these used 51 vCPU-minutes."]}}